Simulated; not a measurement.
{"formula": "La8PdZn2", "space_group": "C2/m", "property": "optical response and colour of a metal", "method": {"name": "r²SCAN", "program": "dft", "known_error": "In our tests on 21 metals, its reflectance near 633 nm missed the measured one by 4 percentage points in the median, but by 19 to 28 in copper, TiN and AuAl₂, and in an earlier test by 38 in VN."}, "notes": ["The spectrum is that of independent particles, without local fields or spin–orbit coupling. The free electrons' damping isn't calculated, but taken as 0.1 eV. The transitions between bands are smeared by 0.1 eV, and their lifetimes, which would smooth peaks and dips, are left out.", "A reflectance is a flat surface's at normal incidence, and the colour is that of its mirror reflection in daylight. They and ε are means over polarisations. The film is free-standing and has that mean ε, and the sunlight is AM1.5G. The sphere is far smaller than the wavelength, and a value for a range is a mean over photon energy.", "r²SCAN misplaces the f levels of La, so the transitions from or to them are unreliable.", "The lowest plasmon is taken as the first energy at which ε₁ rises through zero with an ε₂ under 2, or under 5 if that zero is sharp. The strongest peak of energy loss can lie far higher. Over 8 eV ε₁ often grazes zero, so the plasmon can be many eV wide, and another zero could have counted. Its energy hasn't been tested against measurement."], "structure": {"cell": {"a": 18.746, "b": 5.308, "c": 6.92, "beta": 100.76}, "sites": [["La", "4i", 0.0896, 0, 0.4404], ["La", "4i", 0.1595, 0, 0.9504], ["La", "4i", 0.2982, 0, 0.6913], ["La", "4i", 0.4721, 0, 0.2146], ["Pd", "2a", 0, 0, 0], ["Zn", "4i", 0.3052, 0, 0.2563]], "relaxed_in": "r²SCAN", "starting_structure": "a calculated one from the Alexandria database"}, "values": {"unscreened_plasma_energy_of_free_electrons_eV": 2.37, "least_unscreened_plasma_energy_over_polarisations_eV": 2.04, "polarisation_of_plasmon_and_onset": "in the direction in which the crystal conducts best", "lowest_plasmon_eV": 10.65, "interband_onset_eV": null, "reflectance_percent": {"450 nm": 63, "550 nm": 68, "633 nm": 68, "650 nm": 68}, "permittivity_at_633_nm": {"ε1": -12, "ε2": 24}, "interband_ε2": {"0.5 eV": 86, "0.75 eV": 65, "1 eV": 51, "1.25 eV": 43, "1.5 eV": 36, "2 eV": 23, "3 eV": 9.0, "5 eV": 4.9}, "plasmonic_quality_−ε1/ε2_at_633_nm": 0.51, "colour_CIELAB": {"L*": 86, "a*": -2, "b*": 4, "C*": 4}, "sunlight_absorbed_by_an_opaque_piece_percent": 33, "daylight_through_a_10_nm_film_percent": 21, "width_of_hyperbolic_range_eV": 0.0, "absorption_of_a_small_sphere_in_water_um2_per_um3": {"400 to 700 nm": 17, "700 to 1350 nm": 3.7}, "mean_interband_ε2_from_800_to_2500_nm": 54}, "ground_state": {"method": "r²SCAN", "program": "dft", "energy_above_hull_meV_per_atom": 35, "magnetic_order": "none"}, "notes_on_the_results": {"notes": ["The free electrons' plasma energy is 2.37 eV (2.7 along b, 2.3 at 20° from c and 2.0 at 31° from a). The plasmon is given for light polarised in the direction in which the crystal conducts best. That polarisation's ε₁ first rises through zero at 0.62 eV, but with an ε₂ of 66 that is too damped to count as a plasmon. The lowest zero that is sharp, or has little loss, is the plasmon at 10.65 eV.", "For light polarised in the direction in which the crystal conducts best, the ε₂ of the transitions between bands is already over 1 at 0.3 eV, the lowest energy that is looked at, so no onset is given. A clear window, in which it stays under 1 just above the plasmon, is looked for only where the plasmon lies under 5 eV.", "At 633 nm, depending on the polarisation, the reflectance runs from 66 to 69%, a contrast of 3 points.", "The absorption of a small sphere of it in water has no strong, clear peak between 0.5 and 5 eV, but rises to 107 μm² per μm³ by 5 eV. The sphere's plasmon needs ε₁ near −3.5 and a small ε₂.", "From 0.35 eV to 0.85 eV, ε₁ is negative for one polarisation and positive for another. But to count as hyperbolic it has to be larger in size than ε₂ in both, and no such range is 0.05 eV wide. Within that stretch it comes nearest at 0.52 eV, where ε is −7.1 + 75i along b and 8.3 + 87i nearly perpendicular to the ab plane."]}, "run_times": {"this_property": ["r²SCAN single point with independent-particle optics (11 atoms, 196 k-points, 259 bands, k·p interpolation between the k-points): 2.1 min on 16 vCPUs (AMD EPYC)."]}}